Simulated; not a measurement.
{"series": "ZrO2 with n Ge on cation sites, in a cell of 32 formula units, with the dopants filling adjacent cation planes in turn, normal to the polar phase's b axis, stress-free", "what_changes": "the number n", "about": "These values are gathered from the members' own records, and the series may have further members that aren't given here. A pair of members is compared in the methods that have both. The methods disagree on it if two put it in opposite orders, each by more than any stated margin, and it's otherwise too close to tell if one is within that margin. Signs are counted likewise. A percentage is null where the mean size is within the margin. Agreement between methods doesn't show that they're right.", "quantities": [{"quantity": "the monoclinic (P2₁/c) phase's energy over the polar phase's, in meV per formula unit", "methods_and_checks": ["DFT, from structures that the learned potential PET-MAD proposed. Each semilocal functional has its own relaxations, and any other method is a single point on those of r²SCAN+rVV10. The nearest checks against measurements follow, for r²SCAN+rVV10. The tetragonal phase's energy over the monoclinic's at 0 K, against the heats of that change in hot HfO2 and ZrO2: 28% too high on 2 values (mark 30%); the change is 98% off. This missed our marks. Whether the dopants with which one lab found a high remanent polarisation (Y, La, Sr, Ba, Nd, Sm and Er) favour polar over monoclinic HfO2, at 6.25%, more than those with a low one (Al, Ga, In, Mg, Co and Ni): 42 of 42 pairs go the right way. This met our marks. The order within either group wasn't tested. Which way HfO2's phases move with more Y, Sr, Ba, Mg or Ce, against experiment: 5 of 6 go the right way. This met our marks. The wrong one is Mg's."], "members": [{"member": "n = 0 (Zr32O64)", "r²SCAN+rVV10": -34.2, "r²SCAN": -50.4, "PBEsol": -52.7, "LDA": -39.5, "HSE06": -62.7, "RPA@r²SCAN": -39.3}, {"member": "n = 2 (Zr30Ge2O64)", "r²SCAN+rVV10": -27.7, "r²SCAN": -42.5, "PBEsol": -45.4, "LDA": -32.9, "HSE06": -55.8}, {"member": "n = 4 (Zr28Ge4O64)", "note": "No value, as the polar phase relaxed to a structure nearer to the tetragonal phase."}], "agreement": {"margin": 2.0, "all methods": {"on_each_member's_sign": {"agree": 2, "disagree": 0}, "on_each_pair's_order": {"agree": 1, "disagree": 0}}, "r²SCAN against r²SCAN+rVV10": {"on_each_member's_sign": {"agree": 2, "disagree": 0}, "on_each_pair's_order": {"agree": 1, "disagree": 0}, "mean_difference": -15.5, "mean_absolute_difference_as_percent_of_the_mean_size": 50.1, "mean_absolute_difference_in_changes_between_members_as_percent_of_their_mean_size": 21.5}, "PBEsol against r²SCAN+rVV10": {"on_each_member's_sign": {"agree": 2, "disagree": 0}, "on_each_pair's_order": {"agree": 1, "disagree": 0}, "mean_difference": -18.1, "mean_absolute_difference_as_percent_of_the_mean_size": 58.5, "mean_absolute_difference_in_changes_between_members_as_percent_of_their_mean_size": 12.3}, "LDA against r²SCAN+rVV10": {"on_each_member's_sign": {"agree": 2, "disagree": 0}, "on_each_pair's_order": {"agree": 1, "disagree": 0}, "mean_difference": -5.25, "mean_absolute_difference_as_percent_of_the_mean_size": 17.0, "mean_absolute_difference_in_changes_between_members_as_percent_of_their_mean_size": 1.5}, "HSE06 against r²SCAN+rVV10": {"on_each_member's_sign": {"agree": 2, "disagree": 0}, "on_each_pair's_order": {"agree": 1, "disagree": 0}, "mean_difference": -28.3, "mean_absolute_difference_as_percent_of_the_mean_size": 91.4, "mean_absolute_difference_in_changes_between_members_as_percent_of_their_mean_size": 6.2}}}, {"quantity": "the tetragonal (P4₂/nmc) phase's energy over the polar phase's, in meV per formula unit", "methods_and_checks": ["DFT, from structures that the learned potential PET-MAD proposed. Each semilocal functional has its own relaxations, and any other method is a single point on those of r²SCAN+rVV10. The nearest checks against measurements follow, for r²SCAN+rVV10. The tetragonal phase's energy over the monoclinic's at 0 K, against the heats of that change in hot HfO2 and ZrO2: 28% too high on 2 values (mark 30%); the change is 98% off. This missed our marks. Whether the dopants with which one lab found a high remanent polarisation (Y, La, Sr, Ba, Nd, Sm and Er) favour polar over monoclinic HfO2, at 6.25%, more than those with a low one (Al, Ga, In, Mg, Co and Ni): 42 of 42 pairs go the right way. This met our marks. The order within either group wasn't tested. Which way HfO2's phases move with more Y, Sr, Ba, Mg or Ce, against experiment: 5 of 6 go the right way. This met our marks. The wrong one is Mg's."], "members": [{"member": "n = 0 (Zr32O64)", "r²SCAN+rVV10": 26.8, "r²SCAN": 30.4, "PBEsol": 26.0, "LDA": 10.1, "HSE06": 31.7, "RPA@r²SCAN": 24.3}, {"member": "n = 2 (Zr30Ge2O64)", "r²SCAN+rVV10": -44.7, "r²SCAN": -37.2, "PBEsol": -39.7, "LDA": -62.0, "HSE06": -34.9}, {"member": "n = 4 (Zr28Ge4O64)", "note": "No value, as the polar phase relaxed to a structure nearer to the tetragonal phase."}], "agreement": {"margin": 2.0, "all methods": {"on_each_member's_sign": {"agree": 2, "disagree": 0}, "on_each_pair's_order": {"agree": 1, "disagree": 0}}, "r²SCAN against r²SCAN+rVV10": {"on_each_member's_sign": {"agree": 2, "disagree": 0}, "on_each_pair's_order": {"agree": 1, "disagree": 0}, "mean_difference": 5.55, "mean_absolute_difference_as_percent_of_the_mean_size": 15.5, "mean_absolute_difference_in_changes_between_members_as_percent_of_their_mean_size": 5.5}, "PBEsol against r²SCAN+rVV10": {"on_each_member's_sign": {"agree": 2, "disagree": 0}, "on_each_pair's_order": {"agree": 1, "disagree": 0}, "mean_difference": 2.1, "mean_absolute_difference_as_percent_of_the_mean_size": 8.1, "mean_absolute_difference_in_changes_between_members_as_percent_of_their_mean_size": 8.1}, "LDA against r²SCAN+rVV10": {"on_each_member's_sign": {"agree": 2, "disagree": 0}, "on_each_pair's_order": {"agree": 1, "disagree": 0}, "mean_difference": -17.0, "mean_absolute_difference_as_percent_of_the_mean_size": 47.6, "mean_absolute_difference_in_changes_between_members_as_percent_of_their_mean_size": 0.8}, "HSE06 against r²SCAN+rVV10": {"on_each_member's_sign": {"agree": 2, "disagree": 0}, "on_each_pair's_order": {"agree": 1, "disagree": 0}, "mean_difference": 7.35, "mean_absolute_difference_as_percent_of_the_mean_size": 20.6, "mean_absolute_difference_in_changes_between_members_as_percent_of_their_mean_size": 6.9}}}, {"quantity": "the polar phase's gap, in eV", "methods_and_checks": ["DFT, from structures that the learned potential PET-MAD proposed. Each semilocal functional has its own relaxations, and any other method is a single point on those of r²SCAN+rVV10. The gap counts a defect's level. The nearest checks against measurements follow. The HSE06 gap, against a film of Hf0.5Zr0.5O2: 6% too high on 1 value (mark 10%). This met our marks."], "members": [{"member": "n = 0 (Zr32O64)", "r²SCAN+rVV10": 4.4, "r²SCAN": 4.4, "PBEsol": 3.87, "LDA": 3.9, "HSE06": 5.52, "G₀W₀@r²SCAN": 5.76}, {"member": "n = 2 (Zr30Ge2O64)", "r²SCAN+rVV10": 4.42, "r²SCAN": 4.43, "PBEsol": 3.86, "LDA": 3.88, "HSE06": 5.55}, {"member": "n = 4 (Zr28Ge4O64)", "note": "No value, as the polar phase relaxed to a structure nearer to the tetragonal phase."}], "agreement": {"margin": 0.03, "all methods": {"on_each_member's_sign": {"agree": 2, "disagree": 0}, "on_each_pair's_order": {"agree": 0, "disagree": 0, "too_close_to_tell": 1}}, "r²SCAN against r²SCAN+rVV10": {"on_each_member's_sign": {"agree": 2, "disagree": 0}, "on_each_pair's_order": {"agree": 0, "disagree": 0, "too_close_to_tell": 1}, "mean_difference": 0.005, "mean_absolute_difference_as_percent_of_the_mean_size": 0.1, "mean_absolute_difference_in_changes_between_members_as_percent_of_their_mean_size": null}, "PBEsol against r²SCAN+rVV10": {"on_each_member's_sign": {"agree": 2, "disagree": 0}, "on_each_pair's_order": {"agree": 0, "disagree": 0, "too_close_to_tell": 1}, "mean_difference": -0.545, "mean_absolute_difference_as_percent_of_the_mean_size": 12.4, "mean_absolute_difference_in_changes_between_members_as_percent_of_their_mean_size": null}, "LDA against r²SCAN+rVV10": {"on_each_member's_sign": {"agree": 2, "disagree": 0}, "on_each_pair's_order": {"agree": 0, "disagree": 0, "too_close_to_tell": 1}, "mean_difference": -0.52, "mean_absolute_difference_as_percent_of_the_mean_size": 11.8, "mean_absolute_difference_in_changes_between_members_as_percent_of_their_mean_size": null}, "HSE06 against r²SCAN+rVV10": {"on_each_member's_sign": {"agree": 2, "disagree": 0}, "on_each_pair's_order": {"agree": 0, "disagree": 0, "too_close_to_tell": 1}, "mean_difference": 1.12, "mean_absolute_difference_as_percent_of_the_mean_size": 25.5, "mean_absolute_difference_in_changes_between_members_as_percent_of_their_mean_size": null}}}, {"quantity": "the barrier to uniform reversal by the tetragonal structure, in meV per formula unit", "methods_and_checks": ["DFT, from structures that the learned potential PET-MAD proposed. Each semilocal functional has its own relaxations, and any other method is a single point on those of r²SCAN+rVV10. A barrier is its top over the starting state, so it leaves out the larger climb from any lower structure on the way. Barriers have no measured values. The nearest checks against measurements follow, for r²SCAN+rVV10. The steepest slope of a uniform reversal's energy against its polarisation, on the route where it's least, against the coercive fields along c of (111) HfO2 films with Ce, Y or Zr: 7.7 times as large on 5 values (mark 50%). This missed our marks. Films switch by nuclei and moving walls."], "members": [{"member": "n = 0 (Zr32O64)", "r²SCAN+rVV10": 42.2, "r²SCAN": 40.8, "PBEsol": 41.5, "LDA": 39.0, "HSE06": 41.1, "RPA@r²SCAN": 45.6}, {"member": "n = 2 (Zr30Ge2O64)", "note": "Its own record lists a doubt. In r²SCAN+rVV10 the band by the tetragonal structure passes through a structure 45 meV per formula unit below both polar states. The barrier that is given counts from the start, and the climb out of that structure is larger.", "r²SCAN+rVV10": 2.1, "r²SCAN": 1.1, "PBEsol": 4.4, "LDA": 3.9, "HSE06": 1.7}, {"member": "n = 4 (Zr28Ge4O64)", "note": "No value, as the polar phase relaxed to a structure nearer to the tetragonal phase."}], "agreement": {"margin": 2.0, "all methods": {"on_each_member's_sign": {"agree": 1, "disagree": 0, "too_close_to_tell": 1}, "on_each_pair's_order": {"agree": 1, "disagree": 0}}, "r²SCAN against r²SCAN+rVV10": {"on_each_member's_sign": {"agree": 1, "disagree": 0, "too_close_to_tell": 1}, "on_each_pair's_order": {"agree": 1, "disagree": 0}, "mean_difference": -1.2, "mean_absolute_difference_as_percent_of_the_mean_size": 5.4, "mean_absolute_difference_in_changes_between_members_as_percent_of_their_mean_size": 1.0}, "PBEsol against r²SCAN+rVV10": {"on_each_member's_sign": {"agree": 2, "disagree": 0}, "on_each_pair's_order": {"agree": 1, "disagree": 0}, "mean_difference": 0.8, "mean_absolute_difference_as_percent_of_the_mean_size": 6.8, "mean_absolute_difference_in_changes_between_members_as_percent_of_their_mean_size": 7.5}, "LDA against r²SCAN+rVV10": {"on_each_member's_sign": {"agree": 2, "disagree": 0}, "on_each_pair's_order": {"agree": 1, "disagree": 0}, "mean_difference": -0.7, "mean_absolute_difference_as_percent_of_the_mean_size": 11.3, "mean_absolute_difference_in_changes_between_members_as_percent_of_their_mean_size": 12.5}, "HSE06 against r²SCAN+rVV10": {"on_each_member's_sign": {"agree": 1, "disagree": 0, "too_close_to_tell": 1}, "on_each_pair's_order": {"agree": 1, "disagree": 0}, "mean_difference": -0.75, "mean_absolute_difference_as_percent_of_the_mean_size": 3.4, "mean_absolute_difference_in_changes_between_members_as_percent_of_their_mean_size": 1.7}}}, {"quantity": "the barrier to uniform reversal across the cation planes, in meV per formula unit", "methods_and_checks": ["DFT, from structures that the learned potential PET-MAD proposed. Each semilocal functional has its own relaxations, and any other method is a single point on those of r²SCAN+rVV10. A barrier is its top over the starting state, so it leaves out the larger climb from any lower structure on the way. Barriers have no measured values. The nearest checks against measurements follow, for r²SCAN+rVV10. The steepest slope of a uniform reversal's energy against its polarisation, on the route where it's least, against the coercive fields along c of (111) HfO2 films with Ce, Y or Zr: 7.7 times as large on 5 values (mark 50%). This missed our marks. Films switch by nuclei and moving walls."], "members": [{"member": "n = 0 (Zr32O64)", "r²SCAN+rVV10": 129.1, "r²SCAN": 142.4, "PBEsol": 134.8, "LDA": 130.7, "HSE06": 163.8, "RPA@r²SCAN": 144.0}, {"member": "n = 2 (Zr30Ge2O64)", "r²SCAN+rVV10": 180.3, "r²SCAN": 197.1, "PBEsol": 178.1, "LDA": 173.1, "HSE06": 221.0}, {"member": "n = 4 (Zr28Ge4O64)", "note": "No value, as the polar phase relaxed to a structure nearer to the tetragonal phase."}], "agreement": {"margin": 2.0, "all methods": {"on_each_member's_sign": {"agree": 2, "disagree": 0}, "on_each_pair's_order": {"agree": 1, "disagree": 0}}, "r²SCAN against r²SCAN+rVV10": {"on_each_member's_sign": {"agree": 2, "disagree": 0}, "on_each_pair's_order": {"agree": 1, "disagree": 0}, "mean_difference": 15.0, "mean_absolute_difference_as_percent_of_the_mean_size": 9.7, "mean_absolute_difference_in_changes_between_members_as_percent_of_their_mean_size": 6.8}, "PBEsol against r²SCAN+rVV10": {"on_each_member's_sign": {"agree": 2, "disagree": 0}, "on_each_pair's_order": {"agree": 1, "disagree": 0}, "mean_difference": 1.75, "mean_absolute_difference_as_percent_of_the_mean_size": 2.6, "mean_absolute_difference_in_changes_between_members_as_percent_of_their_mean_size": 15.4}, "LDA against r²SCAN+rVV10": {"on_each_member's_sign": {"agree": 2, "disagree": 0}, "on_each_pair's_order": {"agree": 1, "disagree": 0}, "mean_difference": -2.8, "mean_absolute_difference_as_percent_of_the_mean_size": 2.8, "mean_absolute_difference_in_changes_between_members_as_percent_of_their_mean_size": 17.2}, "HSE06 against r²SCAN+rVV10": {"on_each_member's_sign": {"agree": 2, "disagree": 0}, "on_each_pair's_order": {"agree": 1, "disagree": 0}, "mean_difference": 37.7, "mean_absolute_difference_as_percent_of_the_mean_size": 24.4, "mean_absolute_difference_in_changes_between_members_as_percent_of_their_mean_size": 11.7}}}, {"quantity": "the barrier on the lowest free path found, in meV per formula unit", "methods_and_checks": ["DFT, from structures that the learned potential PET-MAD proposed. Each semilocal functional has its own relaxations, and any other method is a single point on those of r²SCAN+rVV10. A barrier is its top over the starting state, so it leaves out the larger climb from any lower structure on the way. On a free path the rows of atoms needn't reverse in step, so its barrier depends on the cell's size. The main method is r²SCAN+rVV10. The other methods have only the saddle that is highest in the main one. Barriers have no measured values. The nearest checks against measurements follow, for r²SCAN+rVV10. The steepest slope of a uniform reversal's energy against its polarisation, on the route where it's least, against the coercive fields along c of (111) HfO2 films with Ce, Y or Zr: 7.7 times as large on 5 values (mark 50%). This missed our marks. Films switch by nuclei and moving walls."], "members": [{"member": "n = 0 (Zr32O64)", "note": "Its rows are in step at its top.", "r²SCAN+rVV10": 42.2, "r²SCAN": 40.8, "PBEsol": 41.6, "LDA": 38.3, "HSE06": 40.9}, {"member": "n = 2 (Zr30Ge2O64)", "note": "Its own record lists a doubt. In PET-MAD the free path passes through a structure 35 meV per formula unit below both polar states. The barrier that is given counts from the start, and the climb out of that structure is larger. The structure found as the free path's top lies no higher than an end of its path in r²SCAN (0.0 meV per formula unit) and HSE06 (-0.3 meV per formula unit), so it's no top there, and isn't given as a barrier.", "r²SCAN+rVV10": 0.2, "PBEsol": 1.1, "LDA": 1.0}, {"member": "n = 4 (Zr28Ge4O64)", "note": "No value, as the polar phase relaxed to a structure nearer to the tetragonal phase."}], "agreement": {"margin": 2.0, "all methods": {"on_each_member's_sign": {"agree": 1, "disagree": 0, "too_close_to_tell": 1}, "on_each_pair's_order": {"agree": 1, "disagree": 0}}, "PBEsol against r²SCAN+rVV10": {"on_each_member's_sign": {"agree": 1, "disagree": 0, "too_close_to_tell": 1}, "on_each_pair's_order": {"agree": 1, "disagree": 0}, "mean_difference": 0.15, "mean_absolute_difference_as_percent_of_the_mean_size": 3.5, "mean_absolute_difference_in_changes_between_members_as_percent_of_their_mean_size": 3.6}, "LDA against r²SCAN+rVV10": {"on_each_member's_sign": {"agree": 1, "disagree": 0, "too_close_to_tell": 1}, "on_each_pair's_order": {"agree": 1, "disagree": 0}, "mean_difference": -1.55, "mean_absolute_difference_as_percent_of_the_mean_size": 11.1, "mean_absolute_difference_in_changes_between_members_as_percent_of_their_mean_size": 11.2}}}, {"quantity": "the polarisation that reverses by the tetragonal structure, in μC/cm²", "methods_and_checks": ["DFT, from structures that the learned potential PET-MAD proposed. Each semilocal functional has its own relaxations, and any other method is a single point on those of r²SCAN+rVV10. The nearest checks against measurements follow, for r²SCAN+rVV10. The polarisation by the tetragonal route, against spontaneous ones inferred from Y-doped HfO2 films: 12% off on 3 values (mark 20%). This met our marks. That polarisation, against √3 times the remanent one of (111) HfO2 films with Ce, Y or Zr: 2.1 times as large on 5 values (mark 20%); the changes are 46% off; 2 of 2 go the right way. This missed our marks. A remanent value counts only the part of a film that is polar and switches."], "members": [{"member": "n = 0 (Zr32O64)", "r²SCAN+rVV10": 53.7, "r²SCAN": 51.7, "PBEsol": 54.5, "LDA": 56.4}, {"member": "n = 2 (Zr30Ge2O64)", "r²SCAN+rVV10": 42.1, "r²SCAN": 39.3, "PBEsol": 44.2, "LDA": 46.4}, {"member": "n = 4 (Zr28Ge4O64)", "note": "No value, as the polar phase relaxed to a structure nearer to the tetragonal phase."}], "agreement": {"margin": 0.3, "all methods": {"on_each_member's_sign": {"agree": 2, "disagree": 0}, "on_each_pair's_order": {"agree": 1, "disagree": 0}}, "r²SCAN against r²SCAN+rVV10": {"on_each_member's_sign": {"agree": 2, "disagree": 0}, "on_each_pair's_order": {"agree": 1, "disagree": 0}, "mean_difference": -2.4, "mean_absolute_difference_as_percent_of_the_mean_size": 5.0, "mean_absolute_difference_in_changes_between_members_as_percent_of_their_mean_size": 6.9}, "PBEsol against r²SCAN+rVV10": {"on_each_member's_sign": {"agree": 2, "disagree": 0}, "on_each_pair's_order": {"agree": 1, "disagree": 0}, "mean_difference": 1.45, "mean_absolute_difference_as_percent_of_the_mean_size": 3.0, "mean_absolute_difference_in_changes_between_members_as_percent_of_their_mean_size": 11.2}, "LDA against r²SCAN+rVV10": {"on_each_member's_sign": {"agree": 2, "disagree": 0}, "on_each_pair's_order": {"agree": 1, "disagree": 0}, "mean_difference": 3.5, "mean_absolute_difference_as_percent_of_the_mean_size": 7.3, "mean_absolute_difference_in_changes_between_members_as_percent_of_their_mean_size": 13.8}}}, {"quantity": "the polarisation that reverses across the cation planes, in μC/cm²", "methods_and_checks": ["DFT, from structures that the learned potential PET-MAD proposed. Each semilocal functional has its own relaxations, and any other method is a single point on those of r²SCAN+rVV10. The nearest checks against measurements follow, for r²SCAN+rVV10. The polarisation by the tetragonal route, against spontaneous ones inferred from Y-doped HfO2 films: 12% off on 3 values (mark 20%). This met our marks. That polarisation, against √3 times the remanent one of (111) HfO2 films with Ce, Y or Zr: 2.1 times as large on 5 values (mark 20%); the changes are 46% off; 2 of 2 go the right way. This missed our marks. A remanent value counts only the part of a film that is polar and switches."], "members": [{"member": "n = 0 (Zr32O64)", "r²SCAN+rVV10": 66.5, "r²SCAN": 67.8, "PBEsol": 66.2, "LDA": 66.1}, {"member": "n = 2 (Zr30Ge2O64)", "r²SCAN+rVV10": 75.9, "r²SCAN": 77.5, "PBEsol": 75.0, "LDA": 74.9}, {"member": "n = 4 (Zr28Ge4O64)", "note": "No value, as the polar phase relaxed to a structure nearer to the tetragonal phase."}], "agreement": {"margin": 0.3, "all methods": {"on_each_member's_sign": {"agree": 2, "disagree": 0}, "on_each_pair's_order": {"agree": 1, "disagree": 0}}, "r²SCAN against r²SCAN+rVV10": {"on_each_member's_sign": {"agree": 2, "disagree": 0}, "on_each_pair's_order": {"agree": 1, "disagree": 0}, "mean_difference": 1.45, "mean_absolute_difference_as_percent_of_the_mean_size": 2.0, "mean_absolute_difference_in_changes_between_members_as_percent_of_their_mean_size": 3.2}, "PBEsol against r²SCAN+rVV10": {"on_each_member's_sign": {"agree": 2, "disagree": 0}, "on_each_pair's_order": {"agree": 1, "disagree": 0}, "mean_difference": -0.6, "mean_absolute_difference_as_percent_of_the_mean_size": 0.8, "mean_absolute_difference_in_changes_between_members_as_percent_of_their_mean_size": 6.4}, "LDA against r²SCAN+rVV10": {"on_each_member's_sign": {"agree": 2, "disagree": 0}, "on_each_pair's_order": {"agree": 1, "disagree": 0}, "mean_difference": -0.7, "mean_absolute_difference_as_percent_of_the_mean_size": 1.0, "mean_absolute_difference_in_changes_between_members_as_percent_of_their_mean_size": 6.4}}}]}